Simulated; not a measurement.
{"formula": "Fe2GaSi", "space_group": "P4/mmm", "property": "phonon-limited electrical resistivity", "method": {"name": "An attempt at harmonic phonons and their coupling to each spin's electrons by linear response in PBEsol, without spin–orbit coupling, and then at the Boltzmann equation with the spins held as they came out, whose result our own script scales to the converged plasma energies", "program": "dft"}, "notes": ["Magnons and disorder of the spins are left out. They add to the resistivity and mix the two spins' currents, the more so the nearer the ordering temperature is, which isn't calculated here.", "These numbers are for spins that are held in order, which can itself make directions differ. If the real crystal orders only below 300 K, or not at all, then at 300 K its current isn't polarised, and any disordered moments may scatter more than the phonons do.", "It's in PBEsol since we don't run r²SCAN's linear response on magnets.", "The remaining notes are on the crystal's structure and ground state.", "r²SCAN puts the magnetic metals Cr, Fe and Co too low in energy beside many of their compounds, so one that has been made can seem unstable, most of all where that element is among its competing phases."], "caution": "Some of these results are doubtful; see the notes after them.", "structure": {"cell": {"a": 2.771, "c": 5.665}, "sites": [["Fe", "2g", 0, 0, 0.2667], ["Ga", "1c", 0.5, 0.5, 0], ["Si", "1d", 0.5, 0.5, 0.5]], "relaxed_in": "r²SCAN", "starting_structure": "a calculated one from the Alexandria database"}, "values": {"resistivity_300K_microohm_cm": null}, "ground_state": {"method": "r²SCAN", "program": "dft", "energy_above_hull_meV_per_atom": 141, "magnetic_order": "ferromagnetic", "kind_of_order_is_decided_in_this_method": false}, "notes_on_the_results": {"notes": ["No value is given. Its moments change by 100% with the smearing and k-points of the linear response, so they are too fragile for it.", "The run's numbers follow all the same. They may be far off.", "The DFT code relaxed the crystal again in PBEsol, starting from the ground state's magnetic order, where its volume is 0.2% smaller. The moments within its atoms' spheres are 30% below the ground state's, and its net moment is 0.21 μB per formula unit, against the ground state's 0.27. Linear response gave its harmonic phonons and their coupling to each spin's electrons, on a mesh that stands for a supercell 11 Å wide.", "With the spins held as they came out, the Boltzmann equation gives a perfect crystal 12.4 μΩ cm from phonons at 300 K, as the inverse of its mean conductivity. It is 11.8 in the plane of a and b, and 14.0 along c. The mean free path, weighted by the current, is 7.81 nm.", "Carriers, in PBEsol: those of each spin have a plasma energy of 3.65 eV and 0.53 states per eV per atom, with λ = 0.26 and λ_tr = 0.35. λ_tr counts each collision by how much it turns the current.", "The two spins conduct alike along every direction, so the current isn't polarised.", "By Drude's formula, the resistivity is scaled from the plasma energies on the Fermi surface's mesh to the converged ones. On half as many points along each axis of that mesh, it differs by up to 3%. For a spin that carries much of the current, the density of states on the mesh for the Fermi surface is 4% above the converged one, so λ is probably about as much too high. The phonons' own mesh wasn't refined.", "The remaining notes are on the crystal's structure and ground state.", "The magnetic order is undecided, since the lowest states are too close to rank with confidence. DFT often gives a metal weak moments that the real one lacks, so this one's may not be real."], "on_the_method": {"known_error": "It leaves out magnons and disorder of the spins, and in our tests it gave 0.24 to 0.79 times the measured resistivities of seven magnets that are ordered at 300 K, and Fe's current a polarisation of 21%, against 77% measured in a film (arXiv:2412.20531). Those runs had passed the checks that this one failed."}}, "run_times": {"this_property": ["PBEsol single point (4 atoms, 192 k-points, spin-polarised): 3 s on 4 vCPUs (AMD EPYC).", "PBEsol relaxation (4 atoms, 968 k-points, spin-polarised, 4 steps): 9 s on 4 vCPUs (AMD EPYC).", "PBEsol relaxation (4 atoms, 4,624 k-points, spin-polarised, 5 steps): 8 s on 16 vCPUs (AMD EPYC).", "PBEsol DFPT electron–phonon coupling with its ground state and Boltzmann resistivity (4 atoms, 864 k-points, 32-point q-mesh, 16,384-point fine k- and q-mesh, spin-polarised): 15 min on 60 vCPUs (Intel Xeon).", "Together these used 16 vCPU-hours."]}}